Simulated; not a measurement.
{"formula": "CaMgNi4", "space_group": "F-43m", "property": "phonon spectrum", "method": {"name": "harmonic phonons by finite displacements in r²SCAN", "program": "The DFT code for the forces and phonopy 4.13 for the interpolation, with our own scripts for the force constants and sums", "known_error": "In our tests on crystals that r²SCAN makes magnetic metals, the highest optical frequency at Γ, without any longitudinal shift, was typically 4% from the measured one and at worst 19% (12 crystals), but it gave a stable ferromagnet (hcp Co) a large imaginary mode in two programs."}, "notes": ["The force constants are from frozen waves at 6 distinct wavevectors, on a superlattice that is at least 13 Å across.", "The electrons are smeared by 0.15 eV, which weakens any anomaly that comes from the Fermi surface.", "The sums over the modes are given whether or not the crystal survives to each temperature, and leave out anharmonicity, thermal expansion, the electrons' part and the spins' part.", "The k-points can move a metal's low modes far: in our tests a denser mesh raised one by half in one metal, and made a large imaginary one real in another.", "The spectrum is that of this magnetic state, and weak moments that the real metal lacks could hide an instability.", "An instability that the Fermi surface causes between the calculated wavevectors could be missed, as could a weak one to a uniform strain.", "The Debye temperature is that of a Debye spectrum with the same mean frequency, and can lie far from the usual one, which rests on the sound waves.", "The dispersion's lines are in the reciprocal axes of the conventional cell, and run from Γ up to the wave that doubles the primitive cell. A point with * is interpolated, which is least sure for the lowest branches, and can make a real mode imaginary."], "caution": "The crystal's structure or ground state is in some doubt; see the notes after the results.", "structure": {"cell": {"a": 6.946}, "sites": [["Ca", "4a", 0, 0, 0], ["Mg", "4c", 0.25, 0.25, 0.25], ["Ni", "16e", 0.6242, 0.6242, 0.6242]], "relaxed_in": "r²SCAN", "starting_structure": "a calculated one from the Materials Project"}, "values": {"has_imaginary_modes": false, "highest_frequency_cm-1": 284, "optical_frequencies_at_gamma_cm-1": [152, 152, 152, 166, 166, 166, 171, 171, 229, 229, 229, 277, 277, 277, 284], "frequencies_at_zone_boundary_cm-1": {"L": [96, 96, 120, 120, 152, 162, 162, 165, 186, 197, 197, 204, 204, 219, 261, 270, 278, 278], "X": [119, 119, 129, 129, 153, 153, 170, 173, 173, 176, 200, 200, 224, 225, 244, 252, 282, 282]}, "dispersion_cm-1": {"(ζ, 0, 0)": {"ζ = 0": [0, 0, 0, 152, 152, 152, 166, 166, 166, 171, 171, 229, 229, 229, 277, 277, 277, 284], "ζ = 1/4*": [39, 39, 64, 152, 152, 156, 163, 169, 169, 171, 178, 223, 223, 229, 271, 278, 278, 284], "ζ = 1/2": [75, 75, 120, 147, 147, 158, 159, 170, 178, 178, 192, 209, 209, 228, 258, 278, 280, 280], "ζ = 3/4*": [103, 103, 137, 137, 152, 156, 164, 171, 179, 179, 200, 200, 208, 231, 244, 266, 282, 282], "ζ = 1": [119, 119, 129, 129, 153, 153, 170, 173, 173, 176, 200, 200, 224, 225, 244, 252, 282, 282]}, "(ζ, ζ, 0)": {"ζ = 0": [0, 0, 0, 152, 152, 152, 166, 166, 166, 171, 171, 229, 229, 229, 277, 277, 277, 284], "ζ = 1/4*": [47, 55, 92, 153, 153, 155, 160, 163, 173, 175, 185, 217, 220, 226, 270, 276, 279, 282], "ζ = 1/2": [87, 104, 139, 140, 151, 155, 162, 162, 180, 183, 191, 206, 216, 223, 256, 270, 277, 282], "ζ = 3/4*": [115, 127, 128, 138, 149, 156, 161, 165, 176, 183, 197, 204, 219, 235, 244, 255, 280, 282], "ζ = 1": [119, 119, 129, 129, 153, 153, 170, 173, 173, 176, 200, 200, 224, 225, 244, 252, 282, 282]}, "(ζ, ζ, ζ)": {"ζ = 0": [0, 0, 0, 152, 152, 152, 166, 166, 166, 171, 171, 229, 229, 229, 277, 277, 277, 284], "ζ = 1/8*": [31, 31, 59, 153, 153, 153, 163, 163, 172, 174, 174, 224, 226, 226, 274, 277, 277, 284], "ζ = 1/4*": [58, 58, 113, 146, 146, 154, 163, 163, 181, 181, 184, 215, 220, 220, 269, 278, 278, 281], "ζ = 3/8*": [82, 82, 132, 132, 152, 153, 162, 162, 185, 190, 190, 211, 211, 216, 264, 274, 278, 278], "ζ = 1/2": [96, 96, 120, 120, 152, 162, 162, 165, 186, 197, 197, 204, 204, 219, 261, 270, 278, 278]}}, "density_of_states": {"bin_width_cm-1": 20, "percent_of_modes": [0, 0, 1, 2, 3, 5, 10, 15, 14, 12, 10, 6, 5, 11, 6]}, "mean_frequency_cm-1": 188, "mean_frequency_by_element_cm-1": {"Ca": 216, "Mg": 218, "Ni": 173}, "debye_temperature_of_the_mean_frequency_K": 360, "widest_gap_cm-1": 0, "zero_point_energy_meV_per_atom": 34.9, "vibrational_free_energy_meV_per_atom": {"50 K": 35, "100 K": 32, "200 K": 17, "298 K": -9, "600 K": -131, "1000 K": -351}, "vibrational_entropy_J_per_K_mol_atoms": {"50 K": 1.7, "100 K": 8.1, "200 K": 20.7, "298 K": 29.7, "600 K": 46.4, "1000 K": 59.0}, "isochoric_heat_capacity_J_per_K_mol_atoms": {"50 K": 4.8, "100 K": 14.2, "200 K": 21.3, "298 K": 23.2, "600 K": 24.5, "1000 K": 24.8}, "isochoric_specific_heat_at_298_K_J_per_g_K": 0.465, "mean_on_site_force_constant_N_per_m": {"Ca": 120, "Mg": 72, "Ni": 112}, "rms_displacement_along_one_axis_at_298_K_Å": {"Ca": 0.082, "Mg": 0.096, "Ni": 0.079}, "rms_displacement_along_one_axis_at_0_K_Å": {"Ca": 0.047, "Mg": 0.059, "Ni": 0.043}}, "ground_state": {"method": "r²SCAN", "program": "dft", "energy_above_hull_meV_per_atom": 7, "magnetic_order": "ferromagnetic"}, "notes_on_the_results": {"notes": ["The zone's boundary is listed only where a wave doubles the cell. The softest mode there has 91% of its kinetic energy on Ni, and moves the atoms mostly across the wavevector. Ni moves furthest.", "The spectrum has no gap wider than 6 cm⁻¹.", "The forces are those of its calculated ferromagnetic order at 0 K.", "The remaining notes are on the crystal's structure and ground state.", "DFT often gives a metal weak moments that the real one lacks, so this one's may not be real."]}, "run_times": {"this_property": ["r²SCAN single point (6 atoms, 1,024 k-points, spin-polarised): 20 s on 4 vCPUs (AMD EPYC).", "r²SCAN single point, 24 runs (spin-polarised): from 37 s (6 atoms, 1,024 k-points) to 4.3 min (24 atoms, 256 k-points) on 16 vCPUs (AMD EPYC), summing to 59 min.", "phonopy, phonon spectrum and thermal properties from given force constants (6 atoms): 2 s on 4 vCPUs (AMD EPYC).", "phonopy, phonon density of states from given force constants (6 atoms): 2 s on 4 vCPUs (AMD EPYC).", "phonopy, phonon dispersion from given force constants (6 atoms): 2 s on 4 vCPUs (AMD EPYC).", "Together these used 16 vCPU-hours."]}}